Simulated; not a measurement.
{"formula": "RhPtSn2", "space_group": "Pmc2_1", "property": "orbital make-up of the electronic states", "method": {"name": "r²SCAN, with Löwdin's projections of the states", "program": "our DFT code", "known_error": "In our tests on 61 crystals, our DFT code and VASP agreed within 0.05 eV on a centre and 1 point on a share nine times in ten, but another choice of orbitals often changes a share by 10 to 60% of itself, and typically moves a centre by 0.1 eV, or by 0.3 for an early metal's d and 0.7 for a metal's p."}, "notes": ["Our DFT code projects the states on free atoms' orbitals, made orthogonal by Löwdin's method, and our own script averages over energy, so counts and shares are approximate.", "A shell's centre is the mean energy of the middle 80% of its filled states, over all its element's atoms, and its marks are the means around their 10% and 90% points. Its count includes its share of the bonds, so a formally empty shell has one too.", "Energies are from the Fermi level, and states are counted down to −12 eV, or −17 for Sn 5s and Sn 5p. A shell may have gaps between its marks, so its centre is a mean and needn't be a level. Weight in a distant band can pull a mark far out, and the centre too.", "Densities of states are of both spins, and are converged to about 5%, except beside narrow peaks and in dips. Those at the Fermi level are averaged over about 0.1 eV, so beside a steep edge they take in its tail.", "The rest of the states lies in shells that aren't named, such as most elements' outer s, or in no orbital, as between the atoms. Most metals' empty p shells aren't projected on, so their neighbours' counts and shares take in part of that weight.", "These states are calculated without spin–orbit coupling, which would split Pt 5d and Sn 5p."], "values": {"filled_shells": {"Rh 4d": {"electrons_per_atom": 8.5, "centre_eV": -2.56, "lower_mark_eV": -4.6, "upper_mark_eV": -1.2}, "Pt 5d": {"electrons_per_atom": 9.0, "centre_eV": -3.69, "lower_mark_eV": -5.6, "upper_mark_eV": -2.0}, "Sn 5s": {"electrons_per_atom": 1.4, "centre_eV": -7.77, "lower_mark_eV": -9.9, "upper_mark_eV": -2.7}, "Sn 5p": {"electrons_per_atom": 2.5, "centre_eV": -3.64, "lower_mark_eV": -7.1, "upper_mark_eV": -0.8}}, "states_at_the_fermi_level_per_eV_per_atom": 0.23, "mean_states_per_eV_per_atom_in_ranges_from_the_fermi_level": {"−1.5 to 0 eV": 0.52, "−0.3 to 0 eV": 0.29, "0 to 0.3 eV": 0.21, "0 to 1.5 eV": 0.34}, "shares_at_the_fermi_level_percent": {"Sn 5p": 46, "Rh 4d": 24, "Pt 5d": 14, "Sn 5s": 9, "the rest": 7}, "states_at_the_fermi_level_per_eV_per_atom_of_its_element": {"Rh 4d": 0.22, "Pt 5d": 0.13, "Sn 5s": 0.043, "Sn 5p": 0.22}}, "structure": {"cell": {"a": 3.987, "b": 6.672, "c": 5.774}, "sites": [["Rh", "2a", 0, 0.0373, 0], ["Pt", "2b", 0.5, 0.4582, 0.0128], ["Sn", "2a", 0, 0.3294, 0.3071], ["Sn", "2b", 0.5, 0.1516, 0.7132]], "relaxed_in": "r²SCAN", "starting_structure": "a calculated one from the Open Quantum Materials Database"}, "ground_state": {"method": "r²SCAN", "program": "our DFT code", "energy_above_hull_meV_per_atom": 19, "magnetic_order": "none"}, "notes_on_the_results": {"notes": ["Within 1.5 eV of the Fermi level the density of states, per eV and atom and averaged over about 0.1 eV, is highest (0.85) at the lower end of that range. Within 1.5 eV of the Fermi level it is lowest (0.20) at +0.15 eV.", "The remaining notes are on the crystal's structure and ground state.", "The crystal lies 19 meV per atom above another structure of this formula, one built by analogy with a form of IrPtSn₂, in space group P-3m1."]}, "run_times": {"this_property": ["Our DFT code, r²SCAN single point with density of states (8 atoms, 324 k-points, 2,040-point k-mesh for the density of states): 45 s on 16 vCPUs (AMD EPYC)."]}}